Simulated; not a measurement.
{"step": "SiClF3* → SiF3* + Cl*", "face": "tetragonal MoSi₂(112)", "about": "Part of a network of reactions for the thermal atomic layer deposition of MoSi2 on itself. The slab was cut from the crystal at rev-vdW-DF2's lattice (a = 3.215, c = 7.867 Å), and is 8.3 Å thick, with its lowest 57% of atoms held and Si outermost. In rev-vdW-DF2 it had the lowest surface energy of 19 endings of 9 low-index faces that aren't polar, each in its smallest cell, at chemical potentials midway between those of the film's equilibria with its two neighbouring solids. In rev-vdW-DF2's tests of this slab with Cl, CO and an adatom, a finer k-mesh than the energies' moved an energy of adsorption by up to 0.02 eV (1.8%), a wider cell (where the site was the same) by 0.03 eV (2.3%), and more held layers by 0.09 eV (7.4%), where the percentages are of those energies' mean size. Its outer atoms shift off their symmetric places, in patterns that lie within 0.02 eV a cell of one another. The film is taken to be this form of the crystal, though it may grow in another, or be amorphous.", "method": "Plane-wave PAW DFT in our DFT code. rev-vdW-DF2 made the structures and vibrations, from starts that learned potentials proposed, and r²SCAN+rVV10, optB88-vdW and RPBE are single points on those structures. optB88-vdW is close kin to rev-vdW-DF2, so their agreement shows little, and RPBE has no dispersion, so it binds large fragments too weakly. A star marks what is adsorbed. Each fragment is alone in its cell on a clean face, where a film that grows is crowded and rough. Energies are electronic, with no zero-point energy unless they say so. The slab is Mo24Si60, with its lowest 48 atoms held, in a cell of 1.24 nm² by 27.5 Å, with a dipole correction. Its k-mesh is 2×2 shifted for structures and 3×3 for energies, which are extrapolated from a Gaussian smearing of 0.2 eV. Each energy had a search for lower electronic states. rev-vdW-DF2's also tested for a magnet, and the other methods have spin only where it found one. Wavenumbers are with the slab held still, so by the reduced mass the stretch of a bond to one of its atoms is too low, by up to about half where that atom is much the lighter. Reactants and products are each at their lowest found, and apart, from runs that aren't among those timed here. For a metal complex that any cycle doses, a whole silane, H2, O2, O3 and N2O, that is only among the forms in which it lands from the gas. Free molecules and solids were relaxed in rev-vdW-DF2 too, in cells and meshes of their own, and each method has one cutoff for them and the slab. Atoms count as bonded within 1.22 times the sum of their covalent radii plus 0.1 Å, and hollows of different stacking aren't told apart.", "search": "The learned potential PET-MAD began 18 scans and 40 guesses with the bonds half made, and refined the lowest, which it also tried at 24 other places. Another learned potential climbed from 32 copies of the lowest tops. DFT tried 4 of the lowest paths, and a lower one may exist. Moves between sites and conformers are taken to be faster than the step. One calculator jumped between all these structures, which is the likely cause of any warning on its trajectory's energy.", "known_errors": ["Against 15 barriers of small molecules on Ru, Rh, Ir and NiAl, derived from measurements (three are those of functionals that match molecular beams, one of them RPBE), the mean absolute error was 0.41 eV (46% of the mean size) in rev-vdW-DF2, 0.50 (55%) in r²SCAN+rVV10, 0.35 (39%) in optB88-vdW and 0.16 (18%) in RPBE. On average rev-vdW-DF2 put the 7 from the gas 0.56 eV (77%) too low, the 5 splittings on the surface 0.29 eV (31%) too low and the 3 recombinations 0.28 eV (22%) too high. In rev-vdW-DF2, 29 differences between them of over 0.2 eV (0.87 on average) were 58% off, and 86% had the right sign. So rev-vdW-DF2 missed our pass mark (0.2 eV and 25%, with differences under 50% off and 85% right in sign). RPBE met it. Trends between faces are barely tested. No measured case had a halogen, a precursor or a large ligand, or was on Mo or a silicide.", "A random 162 steps were searched again on PET-MAD alone, about three times as hard and from another seed. In rev-vdW-DF2 its top was over 0.1 eV lower (about 14% of a typical barrier) in 24, and that much higher in 11. Only 10 of the lower ones were converged saddles that lead to the products, and those were at most 0.5 eV lower.", "As a test of the program alone, VASP made r²SCAN+rVV10 single points on the same structures for 1099 steps of smaller fragments without spin. Its barriers differed from our DFT code's by a mean 0.004 eV (0.6% of their mean size), and by at most 0.03."], "outcome": "The top is a saddle that was converged on DFT's forces, with a negative curvature along its mode. DFT relaxations from its two sides gave the structures before and after it. Those could stop at 0.05 eV/Å, so either may be a shelf and no true minimum.", "top_above_the_reactants_eV": {"rev-vdW-DF2": 0.58, "r²SCAN+rVV10": 0.68, "optB88-vdW": 0.57, "RPBE": 0.79, "range": "0.22 eV, 34% of their mean size (0.11 eV without RPBE)"}, "top_above_the_free_molecule_eV": {"rev-vdW-DF2": 0.3, "r²SCAN+rVV10": 0.37, "optB88-vdW": 0.21, "RPBE": 0.91, "range": "0.70 eV, 156% of their mean size (0.16 eV without RPBE)", "signs": "agree"}, "reaction_energy_eV": {"rev-vdW-DF2": -1.2, "r²SCAN+rVV10": -1.26, "optB88-vdW": -1.21, "RPBE": -1.16, "range": "0.10 eV, 8% of their mean size (0.06 eV without RPBE)", "signs": "agree"}, "rates": {"about": "By transition-state theory, at kT/h over the highest in free energy of the top and the two sides, with no tunnelling, diffusion or count of equivalent paths. Where two fragments meet, a constant is per site, and is to be multiplied by both coverages. The adsorbate's atoms vibrate harmonically on a rigid slab, with imaginary modes and those under 50 cm⁻¹ raised to that, which understates the entropy of what is loosely bound.", "°C": [200, 300, 400], "forward": {"rev-vdW-DF2_zero_point_change_to_the_top_eV": -0.03, "rev-vdW-DF2_prefactor_over_the_top_at_300_°C_per_s": "7.1e+11", "log10_rate_constant_per_s": {"rev-vdW-DF2": [6.0, 7.0, 7.7], "r²SCAN+rVV10": [4.9, 6.2, 7.0], "optB88-vdW": [6.1, 7.1, 7.9], "RPBE": [3.7, 5.2, 6.2], "range": [2.4, 1.9, 1.7], "range_without_RPBE": [1.2, 0.9, 0.9]}}, "backward": {"rev-vdW-DF2_zero_point_change_to_the_top_eV": -0.01, "rev-vdW-DF2_prefactor_over_the_top_at_300_°C_per_s": "1.7e+12", "log10_rate_constant_per_s": {"rev-vdW-DF2": [-6.6, -3.3, -1.0], "r²SCAN+rVV10": [-8.3, -4.7, -2.2], "optB88-vdW": [-6.6, -3.3, -1.0], "RPBE": [-8.4, -4.8, -2.3], "range": [1.8, 1.5, 1.3], "range_without_RPBE": [1.7, 1.4, 1.2]}}, "from_the_gas": {"about": "Of an ideal gas that is trapped at every collision, and then either leaves or takes this step, on 15 sites a nm².", "collisions_per_site_and_s_at_10_Pa": [7400.0, 6700.0, 6200.0], "log10_chance_per_collision": {"rev-vdW-DF2": [-7.3, -6.5, -6.0], "r²SCAN+rVV10": [-7.9, -7.1, -6.5], "optB88-vdW": [-6.3, -5.7, -5.3], "RPBE": [-13.7, -11.9, -10.5], "range": [7.4, 6.2, 5.2], "range_without_RPBE": [1.6, 1.4, 1.2]}}}, "in_rev-vdW-DF2": {"apart": {"SiClF3*": "no bond to the slab", "Cl*": "Cl to 1 Si", "SiF3*": "Si to 1 Si"}, "along_the_path": {"before": {"eV_against_the_top_on_the_structures_mesh": -0.6, "parting_Si2–Cl5_Å": 2.01, "bonded": "no bond to the slab"}, "top": {"eV_against_the_top_on_the_structures_mesh": 0.0, "parting_Si2–Cl5_Å": 2.2, "bonded": "Si to 1 Si"}, "after": {"eV_against_the_top_on_the_structures_mesh": -1.67, "parting_Si2–Cl5_Å": 4.5, "bonded": "Si to 1 Si; Cl to 1 Si"}}, "at_the_top": {"bonds_to_the_slab_Å": {"Si2–Si(s)": [2.56]}, "own_bonds_Å": {"F1–Si2": 1.61, "Si2–F3": 1.64, "Si2–F4": 1.61, "Si2–Cl5": 2.2}, "bader_charge_e": -0.42, "bader_charges_e": {"F1": -0.86, "Si2": 2.84, "F3": -0.86, "F4": -0.84, "Cl5": -0.7}, "work_function_eV": {"clean": 4.58, "with_it": 5.79}, "largest_move_of_a_slab_atom_Å": 0.17, "wavenumbers_cm-1": "72i 16 25 33 75 117 181 214 276 297 352 427 720 799 868", "structure_Å": "F1 0.00 0.00 2.56; Si2 -1.27 -0.98 2.67; F3 -0.68 -2.51 2.49; F4 -1.53 -1.14 4.25; Cl5 -3.02 0.35 2.51; Si(s) -1.67 -1.29 0.16"}}, "notes": ["SiClF3* is taken as it lands from the gas, with no full bond from its Si to the slab. A form with one may be much lower, and may be the one in which it lands on another face.", "In RPBE the reactant lies above the free molecule at this structure, so that method's rates here mean little."], "run_times": ["a search for a fragment's poses with the learned potential PET-MAD (89 atoms): 539 s on 16 vCPUs (AMD EPYC).", "a search for a step's saddles with the learned potential PET-MAD (89 atoms): 1,683 s on 16 vCPUs (AMD EPYC).", "rev-vdW-DF2 search for a saddle and its ends in our DFT code, with the learned potential PET-MAD choosing the steps, 2 runs (89 atoms): 654 to 1,105 s each on 16 vCPUs (AMD EPYC).", "rev-vdW-DF2 relaxation of a slab in our DFT code (84 atoms): 23 s on 16 vCPUs (AMD EPYC).", "rev-vdW-DF2 single point on a slab in our DFT code, with a search for lower electronic states, 3 runs (84 to 89 atoms): 18 to 308 s each on 16 vCPUs (AMD EPYC, Intel Xeon).", "r²SCAN+rVV10 single point on a slab in our DFT code, with a search for lower electronic states, 2 runs (84 to 89 atoms): 123 to 178 s each on 16 vCPUs (AMD EPYC).", "optB88-vdW single point on a slab in our DFT code, with a search for lower electronic states, 2 runs (84 to 89 atoms): 34 to 59 s each on 16 vCPUs (AMD EPYC).", "RPBE single point on a slab in our DFT code, with a search for lower electronic states, 2 runs (84 to 89 atoms): 23 to 50 s each on 16 vCPUs (AMD EPYC).", "searches for saddles and their ends with a learned potential, and not DFT (89 atoms): 26 s on one shared H100.", "rev-vdW-DF2 force constants of an adsorbate by finite differences in our DFT code (89 atoms): 499 s on 16 vCPUs (AMD EPYC)."]}